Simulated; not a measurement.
{"formula": "CaMnP4O12", "space_group": "C2/c", "property": "relaxed structure and formation energy", "method": {"name": "r²SCAN+U (U = 1.7 eV on Mn)", "program": "dft", "known_error": "On oxides and halides with a U in our tests, it missed measured formation enthalpies by 0.03 eV per atom and volumes by 1% on average. Its competing phases and elements may have used any of our builds. Put on one zero, their energies agreed within 0.13 meV per atom in nine of ten, but about one magnetic run in fifty ended in another state."}, "notes": ["A learned potential took the relaxation's first steps, and DFT finished it. No distortion of lower symmetry was looked for, except any that an order of spins or orbitals brings, so the crystal may be unstable against one.", "The hull is built from a list of measured and predicted phases of these elements, in the same method. Most of those were relaxed by a learned potential and then loosely by DFT, which in a few left the potential's cell as it was.", "The energies of the metals with a U, and of O₂, F₂ and Cl₂, each have a shift that is fitted to measured formation enthalpies.", "A label such as P1 counts that element's sites, in the structure's order.", "The formation energy is relative to fcc Ca, Mn's fitted energy, black P (measured enthalpies usually start from red P or else from white P, which lies higher) and O₂'s fitted energy.", "Our list of phases has no other structure of this formula, so none was compared.", "The relaxed crystal is itself among the listed phases, one from the Materials Project.", "In our tests on oxides of divalent Mn or Ni, the gap in r²SCAN with a U was mostly too narrow, by up to 1.8 eV.", "r²SCAN+U can choose the wrong magnetic order, or give one to a crystal that really has none."], "values": {"formation_energy_eV_per_atom": -2.623, "energy_above_hull_meV_per_atom": 1, "band_gap_eV": 4.94, "gap_is_direct": false, "least_direct_gap_eV": 4.95, "density_g_per_cm3": 2.83, "volume_Å3_per_atom": 13.39, "magnetic_order": "antiferromagnetic", "kind_of_order_is_decided_in_this_method": true, "net_moment_μB_per_formula_unit": 0.0, "dimensions_of_bonding": 3, "is_polar": false, "nearest_neighbours_Å": {"P–O": 1.47, "Mn–O": 2.12, "Ca–O": 2.24}, "neighbours": {"Ca": "6 O (2 at 2.24, 2 at 2.35 and 2 at 2.43 Å) [CaO₆ octahedron, angles 80 to 97°]", "Mn": "6 O (2 at 2.12 and 4 at 2.20 Å) [MnO₆ octahedron]", "P1 and P2": "4 O at 1.47 to 1.61 Å", "O1": "1 P at 1.47 Å and 1 Ca at 2.24 Å", "O2 and O5": "1 P at 1.51 Å, 1 Mn at 2.20 Å and 1 Ca at 2.35 to 2.43 Å", "O3 and O4": "2 P at 1.60 to 1.61 Å (132 to 140° apart)", "O6": "1 P at 1.47 Å and 1 Mn at 2.12 Å (P–O–Mn 164°)"}, "shortest_distances_of_other_pairs_Å": {"Ca–Mn": 3.41}, "lowest_mixture_of_other_formulas": [{"formula": "CaP2O6", "space_group": "Cc", "share_of_atoms": 0.5, "formation_energy_eV_per_atom": -2.82}, {"formula": "MnP2O6", "space_group": "C2/c", "share_of_atoms": 0.5, "formation_energy_eV_per_atom": -2.427}], "energy_above_that_mixture_meV_per_atom": 1}, "structure": {"cell": {"a": 12.406, "b": 8.751, "c": 10.178, "beta": 119.22}, "sites": [["Ca", "4e", 0, 0.5453, 0.25], ["Mn", "4c", 0.25, 0.25, 0], ["P", "8f", 0.0041, 0.2224, 0.4726], ["P", "8f", 0.1902, 0.0034, 0.6933], ["O", "8f", 0.0393, 0.3596, 0.4189], ["O", "8f", 0.051, 0.2436, 0.9253], ["O", "8f", 0.0878, 0.1211, 0.1702], ["O", "8f", 0.1217, 0.1129, 0.5504], ["O", "8f", 0.2109, 0.4248, 0.8269], ["O", "8f", 0.2271, 0.0851, 0.8355]], "relaxed_in": "r²SCAN+U (U = 1.7 eV on Mn)", "before_relaxation": {"source": "a calculated one from the Materials Project", "space_group": "C2/c", "cell": {"a": 12.323, "b": 8.744, "c": 10.123, "beta": 119.13}, "sites": [["Ca", "4e", 0, 0.5464, 0.25], ["Mn", "4c", 0.25, 0.25, 0], ["P", "8f", 0.0065, 0.222, 0.4738], ["P", "8f", 0.1899, 0.002, 0.6959], ["O", "8f", 0.0416, 0.3587, 0.4193], ["O", "8f", 0.0509, 0.2435, 0.9261], ["O", "8f", 0.0837, 0.1186, 0.1682], ["O", "8f", 0.1253, 0.1149, 0.5552], ["O", "8f", 0.2114, 0.421, 0.8237], ["O", "8f", 0.2268, 0.0815, 0.8395]]}}, "notes_on_the_results": {"notes": ["Through its 6 O, Ca shares edges with 2 Mn, and corners with 6 P. Through its 6 O, Mn shares edges with 2 Ca, and corners with 6 P. Through its 4 O, P1 shares corners with 2 Ca, 1 Mn and 2 P (P–O–P 132 to 140°). Through its 4 O, P2 shares corners with 1 Ca, 2 Mn and 2 P (P–O–P 132 to 140°).", "Occupations of the d shells' natural orbitals, out of 1 for each spin, with U = 1.7 eV on Mn: Mn, majority 1.00 × 3, 0.99 × 2 and minority 0.08, 0.07, 0.02 × 3.", "The band gap is indirect, from the zone-boundary point k = (0.5, 0.5, 0) to Γ. The least direct gap lies at Γ. Here k is in the reciprocal axes of the conventional cell."]}, "run_times": {"relaxation_and_ground_state": ["The learned potential PET-OMat, first guess at the structure, which DFT may not use (36 atoms): 20 s on 4 vCPUs (AMD EPYC).", "r²SCAN+U single point, 13 runs (spin-polarised): from 12 s (36 atoms, 18 k-points, light settings) to 45 s (36 atoms, 84 k-points) on 16 vCPUs (AMD EPYC), summing to 5.5 min.", "r²SCAN+U relaxation (36 atoms, 18 k-points, spin-polarised, 7 steps): 25 s on 16 vCPUs (AMD EPYC).", "r²SCAN+U single point with band energies, 2 runs (36 atoms, 84 k-points, spin-polarised): 62 s (bands at 51 k-points) and 93 s (bands at 111 k-points) on 16 vCPUs (AMD EPYC).", "Together these used 2.3 vCPU-hours."]}}